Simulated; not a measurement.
{"formula": "LiZr2Cd5", "space_group": "I4/mmm", "property": "Bader charges", "method": {"name": "r²SCAN, with Bader's analysis of the density", "program": "our DFT code", "known_error": "In our tests on over 100 crystals, our DFT code's and VASP's mean charges of an element differed by 0.01 e in the median, and by about 0.3 e at most, in perchlorates, where our DFT code's match a calculation with all the electrons."}, "notes": ["Sites are numbered by element in the order of the structure's list, and are given only where an element's atoms differ by 0.05 e or more.", "A Bader charge is not an oxidation state: in a salt it's usually smaller, and in an alloy it also counts how the atoms share the space.", "Our own script averages the atoms' charges, and gives any maximum of the density on a bond between two like atoms of a non-metal or metalloid to those atoms.", "Electrons between the atoms, as in an electride, count as an atom's unless the density has a maximum there."], "caution": "The crystal's structure or ground state is in some doubt; see the notes after the results.", "structure": {"cell": {"a": 4.435, "c": 16.609}, "sites": [["Li", "2a", 0, 0, 0], ["Zr", "4e", 0, 0, 0.2518], ["Cd", "2b", 0, 0, 0.5], ["Cd", "8g", 0, 0.5, 0.1186]], "relaxed_in": "r²SCAN", "starting_structure": "a calculated one from the Alexandria database"}, "values": {"mean_charges_e": {"Li": 0.86, "Zr": 0.91, "Cd": -0.54}, "charges_of_unlike_sites_e": {"Cd1": -0.3, "Cd2": -0.6}, "mean_basin_volumes_Å3": {"Li": 3.8, "Zr": 18.5, "Cd": 24.5}}, "ground_state": {"method": "r²SCAN", "program": "our DFT code", "energy_above_hull_meV_per_atom": 0, "magnetic_order": "antiferromagnetic", "kind_of_order_is_decided_in_this_method": false}, "notes_on_the_results": {"notes": ["The remaining notes are on the crystal's structure and ground state.", "The magnetic order is undecided, since the lowest states are too close to rank with confidence. DFT often gives a metal weak moments that the real one lacks, so this one's may not be real.", "In its magnetic order, a distortion shifts atoms by up to 0.01 Å, which is averaged out in the structure that is given."]}, "run_times": {"this_property": ["Our DFT code, r²SCAN single point with Bader charges (16 atoms, 288 k-points, spin-polarised): 2.1 min on 16 vCPUs (Intel Xeon)."]}}